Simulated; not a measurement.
{"material": "A free film of anatase (I4₁/amd) TiO2 with (001) faces, 6 layers of cations thick, in a 2×2 cell, at its crystal's own lattice, with 3 × (O replaced by 2 F) on each face of the cell", "series": ["A free film of anatase (I4₁/amd) TiO2 with (001) faces, 6 layers of cations thick, in a 2×2 cell, at its crystal's own lattice, with both faces ended alike. What changes is the ending.", "A free film of anatase (I4₁/amd) TiO2 with (001) faces, 6 layers of cations thick, in a 2×2 cell, at its crystal's own lattice, with n × (O replaced by 2 F) on each face of the cell. What changes is the number n."], "method": "Plane-wave PAW DFT in VASP 6.6.1, with static nuclei and a 600 eV cutoff, on a neutral periodic film of Ti24O42F12 with 14 Å of vacuum and a dipole correction. It was cut from the crystal's r²SCAN+rVV10 structure (indexed on a cell of 3.775, 3.775 and 9.530 Å at 90.0°, 90.0° and 90.0°), with a face of 7.549 × 7.549 Å at 90.0°. Energies are on a 1×2 k-mesh that is shifted off Γ. Levels are on a 2×2 one with Γ, which can miss a band's edge, and so are HSE06's energies, as differences from r²SCAN+rVV10's. One-shot HSE06 is HSE06's energy and levels on r²SCAN+rVV10's orbitals, without self-consistency. There is no vibrational energy, substrate or electrode. The learned potential PET-MAD, with an electrostatic term of ours, relaxed 609 arrangements of a face on 1 cut of the crystal, with the inside held, and then 48 whole films. With its steps, r²SCAN+rVV10 relaxed 4 structures, and this is the lowest that keeps the phase. The others ended +0.01, +0.02 and +0.03 eV from it. No larger cell was searched, and no other phase unless the film fell into it. Its cations were cut only as they can be in the face's smallest cell. Every atom was free, with no symmetry. The other functionals' values are single points on that structure and on its crystal's. By our own marks, a film keeps its phase if at most a twentieth of its middle layers' bonds break, as few are new, and as vectors they lie within 0.35 Å of the crystal's on average. A bond that moves by over 1.2 Å counts as broken.", "known_errors": ["We have no measured energy for this sort of ending.", "The crystals' ionisation energies in HSE06, one-shot or self-consistent, against 9 from photoemission on oxides and GaN: 7% off on average (our mark is 10%), and 3 are too large in size; the changes between them are 71% off (mark 50%), and 24 of 27 go the right way. This missed our marks.", "A search with twice the effort, from another seed, found a lower form, by over 0.02 J/m², in 3 of 34 films with an ending or moved ions that keep their phase. The largest gain was 0.09 J/m², or 8% of their mean surface energy.", "The records give the forms so found, but a film with no such start may have missed as much.", "In PBEsol, Quantum ESPRESSO's energies for each area differ from VASP's by 1.1% on average, in 82 of our bare films.", "On average over the 83 of our bare TiO2 films that had both, one-shot HSE06 differs from self-consistent HSE06 by 1.2% in the energy for each area, -0.04 eV (-0.4%) in the ionisation energy and +0.40 eV (+10.1%) in the gap.", "All these functionals put the anatase, brookite and α-PbO₂-type crystals under rutile, but calorimetry has the first two 27 and 7 meV per cation over it (Ranade et al., 2002), so comparisons of TiO2's phases are biased against rutile."], "thickness_at_the_crystal's_density_nm": 1.43, "r²SCAN+rVV10_phase": "Of the 72 bonds that its middle has as cut, it has broken 0, and it has made 0 new. As vectors they lie 0.05 Å from the crystal's. The coordination there is 6.0. So it keeps its phase.", "energies": {"about": "The film's energy over that of its crystal and the gases, for the area of its two faces, so it's their mean. The cell takes up 12 HF and gives off 6 H2O, as free molecules at 0 K.", "surface_energy_J_per_m2": {"r²SCAN+rVV10": -0.342, "r²SCAN": -0.469, "PBEsol": -0.386, "LDA": -0.386, "one-shot HSE06": -0.426}, "the_compound's_usual_phase": "rutile (P4₂/mnm)", "the_film's_energy_over_that_phase's_crystal_and_the_gases_meV_per_cation": {"r²SCAN+rVV10": -105.6, "r²SCAN": -181.5, "PBEsol": -177.7, "LDA": -150.2, "one-shot HSE06": -216.7}, "its_own_crystal's_part_of_that_meV_per_cation": {"r²SCAN+rVV10": -4.3, "r²SCAN": -42.5, "PBEsol": -63.4, "LDA": -35.8, "one-shot HSE06": -90.5}, "coverage": "5.26 × (O replaced by 2 F) per nm²", "energy_of_the_change_from_the_bare_film_eV": {"for": "each (O replaced by 2 F)", "r²SCAN+rVV10": -2.017, "r²SCAN": -1.952, "PBEsol": -1.761, "LDA": -2.032, "one-shot HSE06": -1.791, "methods_agree_on_the_sign": "yes"}}, "r²SCAN+rVV10_stress": {"about": "The film's stress beyond its crystal's, as the mean of its two faces. It's positive where a face would shrink, and x is along the cell's first axis.", "surface_stress_N_per_m": {"xx": 0.95, "yy": -1.11, "xy": 0.0}}, "levels_eV": {"the_top's_vacuum_over_the_bottom's": {"r²SCAN+rVV10": 0.0, "r²SCAN": 0.0, "PBEsol": 0.0, "LDA": 0.0}, "about_the_edges": "Against the vacuum beside each face. The film's own edges are its last filled and first empty levels, wherever in the film they lie. The crystal's edges are those of the bulk, placed by the mean potential at the middle layers' cations, so they leave out surface states and confinement.", "the_film's_own_edges": {"r²SCAN+rVV10": {"top": {"ionisation_energy": 8.99, "electron_affinity": 6.41}, "bottom": {"ionisation_energy": 8.99, "electron_affinity": 6.41}, "gap": 2.58}, "one-shot HSE06": {"top": {"ionisation_energy": 9.69, "electron_affinity": 5.58}, "bottom": {"ionisation_energy": 9.69, "electron_affinity": 5.58}, "gap": 4.11}}, "the_crystal's_edges": {"r²SCAN+rVV10": {"top": {"ionisation_energy": 8.98, "electron_affinity": 6.43}, "bottom": {"ionisation_energy": 8.98, "electron_affinity": 6.43}, "gap": 2.55}, "one-shot HSE06": {"top": {"ionisation_energy": 9.67, "electron_affinity": 5.62}, "bottom": {"ionisation_energy": 9.67, "electron_affinity": 5.62}, "gap": 4.06}}, "change_in_the_crystal's_ionisation_energy_from_the_bare_film_as_the_faces'_mean": {"r²SCAN+rVV10": 1.76, "one-shot HSE06": 1.76, "methods_agree_on_the_sign": "yes"}}, "r²SCAN+rVV10_structure": {"about": "Coordinations are Hoppe's effective ones, with their weighted bond lengths. An anion's charge is Bader's, with its hydrogens'. A face's anions are those down to 1.2 Å under its outer layer of cations.", "space_group_within_0.05_A": "P-1", "its_cut_leaves_two_like_faces": true, "the_crystal": {"coordination": 6.0, "bond_A": 1.945, "bader_charge_e": 2.36, "anions": ["16 O on 3 cations at 1.95 Å, -1.18 e"]}, "layers_of_cations_from_the_top": {"coordination": [5.2, 5.9, 6.0, 6.0, 5.9, 5.2], "bond_A": [1.88, 1.945, 1.944, 1.944, 1.945, 1.88], "bader_charge_e": [2.41, 2.36, 2.36, 2.36, 2.36, 2.4]}, "spacings_between_them_A": [2.395, 2.376, 2.383, 2.376, 2.395], "their_changes_from_the_crystal's_percent": [0.5, -0.3, 0.0, -0.3, 0.5], "each_face's_anions_and_any_foreign_ones_inside": {"top": ["3 F on 1 cation at 1.75 Å, -0.58 e", "3 F on 2 cations at 1.96 Å, -0.72 e", "1 O on 2 cations at 1.81 Å, -1.07 e", "4 O on 3 cations at 1.96 Å, -1.18 e"], "bottom": ["3 F on 1 cation at 1.75 Å, -0.58 e", "3 F on 2 cations at 1.96 Å, -0.72 e", "1 O on 2 cations at 1.81 Å, -1.07 e", "4 O on 3 cations at 1.96 Å, -1.18 e"]}, "cell_A": [[7.549, 0.0, 0.0], [0.0, 7.549, 0.0], [0.0, 0.0, 29.7]], "fractional_positions": {"F": "0.2503 0.5125 0.7646; 0.7499 0.4561 0.7606; 0.7504 0.0330 0.7594; 0.7504 0.7462 0.7104; 0.2492 0.7630 0.7095; 0.7491 0.2449 0.6914; 0.0005 0.7537 0.3087; 0.5002 0.2355 0.2905; 0.9984 0.2524 0.2895; 0.9987 0.9654 0.2406; 0.9994 0.5427 0.2395; 0.4989 0.4859 0.2354", "O": "0.2503 0.2318 0.7119; 0.9995 0.4976 0.6893; 0.5003 0.4985 0.6893; 0.5048 0.9897 0.6860; 0.9949 0.9908 0.6859; 0.2499 0.4914 0.6356; 0.7499 0.5153 0.6342; 0.2498 0.0110 0.6316; 0.7499 0.9828 0.6309; 0.5085 0.2499 0.6073; 0.9911 0.2499 0.6070; 0.0120 0.7488 0.6065; 0.4877 0.7488 0.6064; 0.0019 0.4992 0.5540; 0.4978 0.4993 0.5540; 0.5022 0.9992 0.5530; 0.9973 0.9992 0.5528; 0.2496 0.2492 0.5271; 0.7496 0.7459 0.5267; 0.7498 0.2528 0.5266; 0.2499 0.7493 0.5260; 0.4996 0.2490 0.4740; 0.9996 0.7455 0.4734; 0.9998 0.2525 0.4733; 0.4998 0.7492 0.4729; 0.7522 0.9992 0.4472; 0.2472 0.9992 0.4470; 0.2518 0.4991 0.4460; 0.7476 0.4991 0.4460; 0.2616 0.2496 0.3936; 0.7370 0.2496 0.3935; 0.7581 0.7485 0.3930; 0.2405 0.7485 0.3927; 0.9993 0.0158 0.3691; 0.4993 0.9873 0.3684; 0.9993 0.4831 0.3658; 0.4993 0.5070 0.3644; 0.7543 0.0075 0.3141; 0.2444 0.0091 0.3140; 0.2490 0.4998 0.3107; 0.7498 0.5012 0.3107; 0.4987 0.7667 0.2881", "Ti": "0.2499 0.4706 0.7065; 0.7499 0.4950 0.7023; 0.7499 0.9960 0.7013; 0.2498 0.0047 0.6929; 0.4980 0.5012 0.6222; 0.0032 0.5009 0.6222; 0.5083 0.9986 0.6180; 0.9915 0.9989 0.6179; 0.5000 0.2525 0.5405; 0.9992 0.2526 0.5402; 0.0006 0.7458 0.5399; 0.4988 0.7462 0.5398; 0.2507 0.2522 0.4602; 0.7489 0.2526 0.4601; 0.7502 0.7457 0.4598; 0.2494 0.7458 0.4595; 0.7577 0.9996 0.3821; 0.2408 0.9998 0.3819; 0.7467 0.4975 0.3778; 0.2520 0.4973 0.3778; 0.4993 0.9937 0.3071; 0.9992 0.0027 0.2987; 0.9992 0.5036 0.2977; 0.4992 0.5279 0.2935"}}, "run_times": ["a crystal's r²SCAN+rVV10 relaxation in VASP, with steps from PET-MAD, 2 runs (6 atoms): 218 to 370 s each on 8 vCPUs (AMD EPYC, Intel Xeon).", "a search of the faces with the learned potential PET-MAD, 5 runs (18 to 78 atoms): 114 to 453 s each on 16 vCPUs (AMD EPYC, Intel Xeon).", "a film's r²SCAN+rVV10 relaxation in VASP, with steps from PET-MAD (18 atoms): 314 s on 8 vCPUs (AMD EPYC).", "a film's r²SCAN+rVV10 relaxation in VASP, with steps from PET-MAD, 4 runs (78 atoms): 1,904 to 2,071 s each on 16 vCPUs (AMD EPYC, Intel Xeon).", "relaxations with the learned potential PET-MAD (78 atoms): 30 s on 8 vCPUs (Intel Xeon).", "a film's single points in VASP, in r²SCAN+rVV10, r²SCAN, PBEsol and the LDA, with Bader's charges by critic2 (78 atoms): 2,640 s on 16 vCPUs (AMD EPYC).", "a film's one-shot HSE06 single point in VASP, after one in r²SCAN+rVV10 (78 atoms): 2,222 s on 32 vCPUs (AMD EPYC).", "a crystal's single points in VASP, in r²SCAN+rVV10, r²SCAN, PBEsol and the LDA, with Bader's charges by critic2, 4 runs (6 to 24 atoms): 78 to 479 s each on 8 vCPUs (AMD EPYC).", "a crystal's one-shot HSE06 single point in VASP, after one in r²SCAN+rVV10 (24 atoms): 343 s on 16 vCPUs (AMD EPYC).", "a crystal's one-shot HSE06 single point in VASP, after one in r²SCAN+rVV10, 3 runs (6 atoms): 133 to 351 s each on 8 vCPUs (AMD EPYC).", "a film's single points in VASP, in r²SCAN+rVV10, r²SCAN, PBEsol and the LDA, with Bader's charges by critic2 (18 atoms): 399 s on 8 vCPUs (AMD EPYC).", "a film's one-shot HSE06 single point in VASP, after one in r²SCAN+rVV10 (18 atoms): 326 s on 16 vCPUs (AMD EPYC).", "a film's HSE06 single point in VASP, after one in r²SCAN+rVV10 (18 atoms): 4,119 s on 32 vCPUs (AMD EPYC).", "a crystal's HSE06 single point in VASP, after one in r²SCAN+rVV10 (6 atoms): 1,873 s on 16 vCPUs (AMD EPYC).", "a molecule's r²SCAN+rVV10 relaxation in VASP, and its single points in the other functionals, 2 runs (2 to 3 atoms): 457 to 496 s each on 16 vCPUs (AMD EPYC)."]}